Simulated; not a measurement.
{"formula": "GdBi2O4Cl", "space_group": "P4/mmm", "property": "electronic permittivity and Born charges", "method": {"name": "HSE06 perturbation theory, with the ions held, on the structure from r²SCAN, in its magnetic order", "program": "dft", "known_error": "In our tests of HSE06 on 15 magnetic insulators, beside four in which it gave no value or didn't finish, the electronic permittivity was typically 6% from the measured one, and no crystal's mean error was much over 10%, except in two compounds of Eu, whose values were 20 and 51% too high."}, "notes": ["The indices and the reflectance, at normal incidence, hold well below the gap and above the vibrations, and the polarisability is by Clausius and Mossotti's relation. A single permittivity is a mean over directions, and the single index and the reflectance follow from the mean electronic permittivity. The principal indices are listed lowest first, and the birefringence is their spread.", "Tensors have x along a and y in the plane of a and b, and a Born tensor is that of the atom at its site's listed position, with a row for each direction of the field.", "The structure's stability wasn't tested in HSE06.", "The values leave out spin–orbit coupling.", "The remaining notes are on the crystal's structure and ground state.", "The gap in r²SCAN is typically 20 to 30% too narrow, by our tests.", "With spin–orbit coupling a gap in r²SCAN is usually too narrow, so it needn't be nearer the real one than the gap without.", "r²SCAN can choose the wrong magnetic order, or give one to a crystal that really has none."], "caution": "Some of these results are doubtful; see the notes after them.", "structure": {"cell": {"a": 3.885, "c": 9.02}, "sites": [["Gd", "1a", 0, 0, 0], ["Bi", "2h", 0.5, 0.5, 0.2787], ["O", "4i", 0, 0.5, 0.157], ["Cl", "1b", 0, 0, 0.5]], "relaxed_in": "r²SCAN", "starting_structure": "a measured one from the Crystallography Open Database"}, "values": {"electronic_permittivity": 4.9, "refractive_index": 2.21, "principal_refractive_indices": [2.115, 2.261, 2.261], "birefringence": 0.146, "reflectance_below_the_gap": 0.143, "electronic_polarisability_Å3_per_formula_unit": 18.4, "electronic_permittivity_tensor": [[5.11, 0, 0], [0, 5.11, 0], [0, 0, 4.47]], "born_charges_e": [{"site": "Gd", "mean": 4.15, "tensor": [[3.73, 0, 0], [0, 3.73, 0], [0, 0, 4.99]]}, {"site": "Bi", "mean": 4.27, "tensor": [[5.04, 0, 0], [0, 5.04, 0], [0, 0, 2.74]]}, {"site": "O", "mean": -2.71, "tensor": [[-3.79, 0, 0], [0, -2.18, 0], [0, 0, -2.17]]}, {"site": "Cl", "mean": -1.84, "tensor": [[-1.87, 0, 0], [0, -1.87, 0], [0, 0, -1.79]]}]}, "ground_state": {"method": "r²SCAN", "program": "dft", "energy_above_hull_meV_per_atom": 0, "magnetic_order": "antiferromagnetic"}, "notes_on_the_results": {"notes": ["Those differ slightly, which adds to the error of any difference between the runs, and can by itself fail a check.", "The field's first k-mesh was too coarse, so HSE06's response is from a finer one."]}, "run_times": {"this_property": ["HSE06 single point (16 atoms, 25 k-points, spin-polarised): 20 s on 16 vCPUs (AMD EPYC).", "HSE06 DFPT permittivity and Born charges with their ground state (16 atoms, 25 k-points, spin-polarised): 10 min on 32 vCPUs (AMD EPYC).", "PBEsol single point (16 atoms, 36 k-points, spin-polarised): 10 s on 4 vCPUs (AMD EPYC).", "PBEsol single point (16 atoms, 147 k-points, spin-polarised): 15 s on 4 vCPUs (AMD EPYC).", "PBEsol single point with band energies (16 atoms, 147 k-points, bands at 49 k-points, spin-polarised): 8 s on 16 vCPUs (AMD EPYC).", "PBEsol single point with band energies (16 atoms, 147 k-points, bands at 14 k-points, spin-polarised): 18 s on 4 vCPUs (AMD EPYC).", "HSE06 DFPT permittivity and Born charges with their ground state (16 atoms, 75 k-points, further k-points of its own for the field's response, spin-polarised): 5.7 min on 32 vCPUs (AMD EPYC).", "Together these used 8.6 vCPU-hours."]}}